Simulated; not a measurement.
{"material": "amorphous SiO₂/largely crystalline HfO₂ with an oxide layer of 50% Sn and 50% Ti, at 10.9×10¹⁴ cations/cm²", "family": "thinner and thicker dipole layers between amorphous silica and largely crystalline hafnia", "design": {"dopant": "Ti", "codopant": "Sn", "share": 50, "cations": 12}, "added_cations_1e14_per_cm2": {"Sn": 5.44, "Ti": 5.44}, "method": "Learned potentials made this structure. NEP89 quenched the two films, and PET-MAD relaxed them, and then, with every mass set to 25 u, melted the middle of the stack at 5000 K, held it at 3200 K for 4.5 ps, cooled it to 1400 K in 9 ps and then to 100 K, and relaxed it. r²SCAN at 500 eV (PAW, Γ point, dipole correction) then relaxed it for up to 12 steps, towards 0.12 eV/Å. Atoms tagged 0 stayed where the potentials put them, and those tagged 2 moved as one body. The undoped stacks' and crystalline oxides' values were calculated beforehand in the DFT code, with the same PAW files. A threshold shift is the vacuum step of a blank, which is the same stack with a layer of HfO₂, less this stack's. The blank's layer has as many cations as this one. What HSE06 adds to the blank is taken from a blank with eight. No cell was tested for whether bonds still join the silica to the hafnia.", "check_against_measurements": "At this dose the method failed its check. With La, Al and Y, mean shifts from the blank were 0.37 V off, where predicting no shift gives 0.29, though the three came out in the measured order. From the stack with no layer, which wasn't the check's zero, they were 0.20 V off. The measured values were interpolated or scaled from other doses, and the other elements and quantities are unchecked at this one. No measured shift was compared for Sn. Measured with Ti alone, in other stacks: about +0.25 V for 1 nm of its oxide (Maeng et al., Applied Physics Letters 96, 082905, 2010).", "limits": "There is no silicon channel, gate metal or fixed charge, and the layer was put at the interface by hand. The potentials have no explicit long-range electrostatics. PET-MAD's energies favour large dipoles more than r²SCAN's do, so it probably exaggerates differences between layers. The slab's free faces can set its gap. The melt's height is fixed by an assumed volume for each oxide, which the added thickness mostly repeats.", "note": "This is one small glass. Its step scatters from glass to glass by 0.6 to 1.2 V, depending on the layer, so only the mean of many is a prediction. A state's shares are as the DFT code divides it among the atoms, and another division would give other shares.", "zero_of_the_shifts": "The blank only adds HfO₂ to HfO₂, which should shift nothing, yet its vacuum step lies 0.41 ± 0.05 V from that of the stack with no layer, for an unknown cause. So the zero of these shifts is unsure by about that much, and those from the blank were mostly more negative than the measured ones. This layer's mean shift is negative from the blank and positive from the stack with no layer, so the calculation doesn't show which way it moves a threshold.", "threshold_shift_of_all_cells_V": {"mean": -0.137, "standard_error": 0.065, "cells": 120, "mean_from_the_stack_with_no_layer": 0.294}, "left_out_of_the_mean_because": "the gap was under 0.2 eV", "r2SCAN": {"vacuum_step_hafnia_less_silica_eV": -1.054, "slab_gap_eV": 0.003, "highest_filled_state_shares": {"O": 0.9, "Si": 0.0, "Hf": 0.03, "Sn": 0.07, "Ti": 0.01}, "lowest_empty_state_shares": {"O": 0.92, "Si": 0.0, "Hf": 0.03, "Sn": 0.04, "Ti": 0.0}, "threshold_shift_V": -0.03, "largest_force_left_eV_per_angstrom": 0.093, "dopants": {"Sn": {"effective_coordination_number": 4.66, "oxygen_bond_angstrom": 2.034, "share_of_its_oxygens_on_Si": 0.25, "share_of_its_oxygens_on_Hf": 0.62}, "Ti": {"effective_coordination_number": 4.25, "oxygen_bond_angstrom": 1.874, "share_of_its_oxygens_on_Si": 0.17, "share_of_its_oxygens_on_Hf": 0.57}}, "Si_O_Si_bridges": 43, "oxygens_on_one_Si": 10, "O_O_bonds": 0}, "structure_from_the_learned_potentials": {"cell_angstrom": [10.5, 10.5, 31.0], "elements": "O O O Si O O Si O O Si Si Si O O Si Si O Si O Si O Si Si Si O O Si O Si O O O Si Si O O Si O O Si O O Si O O O O O O O O O O Si O Si Si O O Si O O O O O O O O Si O O O O O O O Hf Hf Hf Hf Hf Hf O Hf O Hf O O O O Hf O Hf O O O Hf O O Hf O O O O O O Hf Hf O O O O Hf Hf O O O O O O O O O O Hf O O O O O Hf Hf Hf Hf O Hf O Hf O O O O O Hf Sn Ti O Sn Sn O Sn O O O O O O Ti Ti O O O O O O Sn Ti O O O O Ti O Sn O O O O Ti O", "tags": "100100001000001110111101111100100010100001000010111100110001100001110101211222212111111212221122221122111111212121212111212221212211222212121221111111111111111111111111111111111111", "positions_angstrom": [[7.542, 1.504, 13.646], [1.394, 6.51, 7.743], [8.62, 4.161, 5.486], [10.154, 7.471, 11.314], [8.257, 10.079, 9.025], [5.277, 7.773, 5.957], [3.845, 8.242, 6.525], [9.301, 0.424, 6.924], [4.824, 8.294, 10.473], [4.896, 7.31, 9.236], [1.675, 0.043, 9.111], [8.517, 4.153, 8.614], [9.757, 8.275, 7.657], [2.667, 0.768, 8.074], [8.387, 9.902, 10.689], [5.301, 4.65, 10.774], [4.191, 4.176, 11.846], [6.628, 7.547, 6.811], [4.636, 5.778, 9.779], [3.434, 0.947, 11.213], [3.965, 1.919, 10.055], [4.096, 8.407, 14.408], [4.367, 3.67, 6.528], [5.443, 9.139, 11.708], [7.01, 9.296, 11.312], [8.641, 4.305, 12.643], [8.055, 5.318, 11.533], [9.688, 8.992, 11.028], [2.022, 5.938, 6.36], [6.277, 7.185, 8.378], [8.791, 6.726, 11.767], [3.202, 4.806, 6.394], [3.911, 0.792, 7.064], [8.727, 9.536, 7.575], [6.032, 3.295, 10.082], [3.847, 7.892, 8.129], [9.012, 1.006, 13.161], [3.892, 2.138, 6.106], [4.679, 3.568, 8.118], [0.535, 7.675, 8.463], [0.061, 2.708, 6.654], [6.461, 5.45, 11.573], [7.195, 4.681, 6.156], [7.486, 8.92, 6.743], [1.434, 8.998, 8.707], [0.747, 5.16, 5.644], [4.676, 0.062, 11.709], [3.81, 9.864, 6.283], [0.139, 6.957, 9.854], [8.736, 0.719, 11.552], [0.644, 8.955, 16.681], [4.592, 4.502, 16.894], [7.202, 4.192, 7.694], [10.064, 4.243, 6.305], [5.109, 8.419, 13.098], [1.253, 7.429, 13.959], [5.148, 2.332, 9.046], [7.341, 6.294, 6.095], [0.371, 0.977, 8.91], [3.774, 3.105, 12.997], [2.22, 0.061, 10.62], [2.702, 7.331, 5.771], [9.688, 4.899, 7.756], [8.979, 2.593, 8.73], [5.714, 4.137, 5.678], [0.857, 7.193, 12.36], [10.31, 7.806, 14.59], [8.465, 4.803, 10.054], [9.943, 1.676, 7.778], [5.37, 2.028, 19.431], [5.21, 1.019, 8.059], [2.833, 1.929, 12.34], [10.034, 0.938, 25.514], [9.061, 0.355, 17.466], [10.125, 9.656, 21.89], [1.285, 3.331, 23.498], [3.038, 4.748, 23.98], [1.285, 2.086, 25.086], [8.291, 7.33, 25.09], [1.459, 3.038, 18.336], [6.537, 4.75, 23.979], [8.286, 3.314, 21.364], [0.195, 2.136, 16.714], [8.758, 2.468, 17.714], [5.298, 1.804, 16.351], [10.437, 0.134, 15.999], [0.982, 1.373, 19.456], [8.296, 8.58, 23.507], [9.931, 4.598, 21.69], [1.287, 5.859, 23.699], [10.038, 9.995, 23.992], [1.288, 8.58, 23.506], [2.913, 0.344, 19.899], [6.53, 10.172, 18.222], [10.041, 8.627, 25.469], [3.036, 8.629, 25.462], [8.286, 2.084, 25.084], [3.034, 3.381, 25.455], [6.611, 7.143, 21.747], [10.276, 5.492, 19.906], [10.035, 3.38, 25.46], [4.786, 0.61, 23.696], [9.903, 7.19, 21.195], [10.409, 6.834, 17.955], [6.605, 9.724, 21.815], [6.564, 2.012, 21.655], [4.824, 8.411, 21.398], [3.27, 5.783, 20.2], [4.788, 5.863, 23.691], [1.96, 0.993, 15.412], [6.534, 3.38, 25.45], [3.403, 4.622, 21.811], [3.034, 9.997, 23.989], [8.269, 8.331, 21.332], [3.041, 6.186, 25.508], [6.516, 4.576, 21.813], [8.288, 0.607, 23.7], [3.127, 7.248, 21.683], [9.666, 1.956, 21.879], [6.996, 3.425, 17.743], [3.036, 0.94, 25.511], [8.124, 5.077, 19.921], [1.284, 0.608, 23.701], [4.784, 3.337, 23.496], [6.536, 9.998, 23.988], [4.978, 4.518, 19.696], [6.538, 6.187, 25.507], [2.511, 8.483, 13.915], [8.292, 3.331, 23.498], [8.289, 5.86, 23.696], [6.538, 0.589, 20.162], [4.8, 3.121, 21.291], [4.785, 2.086, 25.08], [4.789, 7.333, 25.086], [10.037, 6.185, 25.512], [10.038, 4.746, 23.984], [8.299, 1.91, 19.667], [1.288, 7.332, 25.091], [2.982, 9.776, 17.96], [6.539, 8.629, 25.46], [2.861, 9.741, 21.777], [4.787, 8.585, 23.504], [6.534, 0.94, 25.509], [1.285, 8.233, 21.471], [9.998, 0.664, 20.514], [6.505, 5.877, 20.348], [8.321, 8.354, 16.601], [3.678, 0.525, 16.53], [3.236, 5.692, 16.11], [5.001, 2.322, 13.643], [1.334, 2.949, 15.138], [2.944, 6.654, 17.855], [3.18, 1.892, 18.052], [4.756, 9.962, 20.107], [3.3, 1.884, 21.039], [1.234, 9.38, 19.776], [10.344, 1.948, 13.153], [5.267, 3.16, 17.876], [8.567, 4.31, 14.729], [4.385, 7.033, 15.19], [8.389, 2.756, 15.692], [1.721, 6.213, 14.912], [2.84, 3.808, 14.103], [6.727, 4.153, 14.476], [0.005, 4.155, 14.308], [1.63, 8.105, 18.184], [7.917, 9.166, 18.208], [10.005, 3.784, 18.601], [8.792, 5.683, 15.827], [1.942, 4.111, 16.659], [7.589, 7.7, 19.447], [9.666, 7.244, 16.254], [4.435, 9.738, 15.258], [0.203, 3.74, 12.206], [1.718, 4.458, 19.636], [9.484, 10.428, 14.294], [4.934, 7.003, 19.92], [8.514, 9.92, 19.958], [6.424, 2.421, 14.769], [1.469, 6.84, 19.954]]}, "structure_after_r2SCAN": {"cell_angstrom": [10.5, 10.5, 31.0], "elements": "O O O Si O O Si O O Si Si Si O O Si Si O Si O Si O Si Si Si O O Si O Si O O O Si Si O O Si O O Si O O Si O O O O O O O O O O Si O Si Si O O Si O O O O O O O O Si O O O O O O O Hf Hf Hf Hf Hf Hf O Hf O Hf O O O O Hf O Hf O O O Hf O O Hf O O O O O O Hf Hf O O O O Hf Hf O O O O O O O O O O Hf O O O O O Hf Hf Hf Hf O Hf O Hf O O O O O Hf Sn Ti O Sn Sn O Sn O O O O O O Ti Ti O O O O O O Sn Ti O O O O Ti O Sn O O O O Ti O", "tags": "100100001000001110111101111100100010100001000010111100110001100001110101211222212111111212221122221122111111212121212111212221212211222212121221111111111111111111111111111111111111", "positions_angstrom": [[7.622, 1.746, 13.596], [1.394, 6.51, 7.743], [8.62, 4.161, 5.486], [10.162, 7.545, 11.293], [8.257, 10.079, 9.025], [5.277, 7.773, 5.957], [3.845, 8.242, 6.525], [9.301, 0.424, 6.924], [4.864, 8.294, 10.478], [4.896, 7.31, 9.236], [1.675, 0.043, 9.111], [8.517, 4.153, 8.614], [9.757, 8.275, 7.657], [2.667, 0.768, 8.074], [8.424, 9.964, 10.672], [5.316, 4.664, 10.712], [4.185, 4.213, 11.762], [6.628, 7.547, 6.811], [4.623, 5.779, 9.739], [3.436, 0.985, 11.191], [3.931, 1.975, 10.035], [4.154, 8.655, 14.338], [4.367, 3.67, 6.528], [5.488, 9.209, 11.652], [7.055, 9.364, 11.294], [8.683, 4.439, 12.609], [8.049, 5.412, 11.481], [9.739, 9.074, 11.021], [2.022, 5.938, 6.36], [6.277, 7.185, 8.378], [8.774, 6.826, 11.723], [3.202, 4.806, 6.394], [3.911, 0.792, 7.064], [8.727, 9.536, 7.575], [6.055, 3.289, 10.071], [3.847, 7.892, 8.129], [9.063, 1.197, 13.087], [3.892, 2.138, 6.106], [4.679, 3.568, 8.118], [0.535, 7.675, 8.463], [0.061, 2.708, 6.654], [6.458, 5.489, 11.522], [7.195, 4.681, 6.156], [7.486, 8.92, 6.743], [1.434, 8.998, 8.707], [0.747, 5.16, 5.644], [4.718, 0.128, 11.628], [3.81, 9.864, 6.283], [0.137, 6.972, 9.861], [8.754, 0.793, 11.525], [0.781, 9.228, 16.594], [4.697, 4.774, 16.772], [7.202, 4.192, 7.694], [10.064, 4.243, 6.305], [5.2, 8.562, 13.084], [1.32, 7.641, 13.891], [5.148, 2.332, 9.046], [7.341, 6.294, 6.095], [0.371, 0.977, 8.91], [3.782, 3.181, 12.932], [2.225, 0.081, 10.621], [2.702, 7.331, 5.771], [9.688, 4.899, 7.756], [8.979, 2.593, 8.73], [5.714, 4.137, 5.678], [0.87, 7.269, 12.342], [10.389, 8.094, 14.514], [8.484, 4.839, 10.041], [9.943, 1.676, 7.778], [5.484, 2.383, 19.4], [5.21, 1.019, 8.059], [2.866, 1.958, 12.349], [10.208, 1.352, 25.423], [9.239, 0.661, 17.436], [10.284, 10.063, 21.794], [1.459, 3.745, 23.407], [3.212, 5.162, 23.888], [1.459, 2.499, 24.995], [8.465, 7.744, 24.998], [1.612, 3.387, 18.297], [6.711, 5.163, 23.887], [8.41, 3.723, 21.272], [0.325, 2.433, 16.673], [8.905, 2.766, 17.648], [5.424, 2.068, 16.294], [10.584, 0.427, 15.928], [1.16, 1.732, 19.405], [8.47, 8.993, 23.415], [10.106, 4.95, 21.611], [1.461, 6.272, 23.608], [10.212, 10.408, 23.901], [1.463, 8.994, 23.414], [3.07, 0.687, 19.825], [6.708, 10.543, 18.16], [10.215, 9.04, 25.377], [3.21, 9.042, 25.371], [8.46, 2.497, 24.993], [3.209, 3.795, 25.363], [6.781, 7.526, 21.668], [10.444, 5.884, 19.716], [10.21, 3.793, 25.368], [4.96, 1.024, 23.604], [10.07, 7.529, 21.143], [10.535, 7.122, 17.909], [6.779, 10.107, 21.731], [6.745, 2.405, 21.561], [5.004, 8.78, 21.321], [3.436, 6.175, 20.084], [4.962, 6.276, 23.6], [2.056, 1.283, 15.354], [6.708, 3.794, 25.359], [3.56, 5.018, 21.714], [3.209, 10.41, 23.897], [8.451, 8.703, 21.275], [3.215, 6.6, 25.416], [6.676, 4.975, 21.707], [8.463, 1.02, 23.608], [3.302, 7.645, 21.564], [9.918, 2.408, 21.791], [7.103, 3.654, 17.716], [3.21, 1.354, 25.419], [8.312, 5.433, 19.851], [1.458, 1.022, 23.61], [4.958, 3.75, 23.404], [6.71, 10.411, 23.896], [5.119, 4.888, 19.579], [6.712, 6.6, 25.415], [2.581, 8.677, 13.797], [8.466, 3.745, 23.406], [8.463, 6.273, 23.604], [6.698, 0.933, 20.105], [4.964, 3.541, 21.215], [4.959, 2.5, 24.989], [4.964, 7.746, 24.994], [10.211, 6.598, 25.42], [10.212, 5.16, 23.892], [8.479, 2.265, 19.627], [1.462, 7.745, 24.999], [3.121, 10.12, 17.895], [6.713, 9.042, 25.368], [3.001, 10.147, 21.677], [4.962, 8.998, 23.412], [6.708, 1.353, 25.417], [1.454, 8.611, 21.397], [10.143, 1.05, 20.418], [6.68, 6.303, 20.237], [8.47, 8.648, 16.546], [3.788, 0.83, 16.428], [3.324, 6.004, 16.085], [5.029, 2.48, 13.634], [1.424, 3.254, 15.118], [3.078, 6.986, 17.82], [3.353, 2.254, 17.949], [4.921, 10.331, 20.032], [3.453, 2.31, 20.897], [1.368, 9.741, 19.686], [10.386, 2.145, 13.008], [5.342, 3.456, 17.79], [8.613, 4.572, 14.679], [4.454, 7.338, 15.208], [8.487, 3.03, 15.652], [1.764, 6.471, 14.916], [2.866, 3.983, 13.987], [6.781, 4.391, 14.421], [0.07, 4.382, 14.24], [1.773, 8.455, 18.114], [8.08, 9.512, 18.129], [10.153, 4.117, 18.523], [8.89, 5.951, 15.772], [2.047, 4.435, 16.601], [7.764, 8.047, 19.39], [9.786, 7.512, 16.173], [4.452, 10.031, 15.133], [0.224, 3.944, 12.174], [1.863, 4.847, 19.541], [9.57, 10.694, 14.274], [5.118, 7.392, 19.822], [8.667, 10.273, 19.893], [6.487, 2.649, 14.693], [1.622, 7.229, 19.871]]}, "run_times": ["melt and quench of 2 cells with the learned potential PET-MAD, 64 runs (180 atoms): 2,502 to 6,397 s each on 4 vCPUs (AMD EPYC, Intel Xeon).", "r²SCAN relaxation, 127 runs (180 atoms): 124 to 801 s each on 16 vCPUs (AMD EPYC, Intel Xeon).", "HSE06 single point, 4 runs (180 atoms): 538 to 1,555 s each on 16 vCPUs (AMD EPYC, Intel Xeon)."]}